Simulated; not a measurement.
{"formula": "HTeO3", "space_group": "Pna2_1", "property": "point defect", "of": {"defect": "Te vacancy", "site_is_one_of": [["Te", "4a", 0.0603, 0.6404, 0.0437], ["Te", "4a", 0.1104, 0.0343, 0.4099]]}, "method": {"name": "r²SCAN+rVV10 supercell at one k-point, searched from several starting structures in PBEsol, corrected for its size, and set against HSE06's band edges", "program": "VASP 6.6.1, with our DFT code for the band edges and the permittivity, and pydefect 0.10.1 for the correction", "known_error": "Seven anion vacancies' levels were 0.6 eV from measured ones on average; formation energies were 0.5 eV off for Schottky and Frenkel pairs, nearly all in halides, and a like calculation of neutral oxygen vacancies was 0.8 eV off."}, "notes": ["Charges from +4 to −4 were calculated, in a supercell of 80 atoms whose images lie 9.3 Å apart. There, at one mean-value k-point, away from Γ, VASP relaxed 32 defect structures with PBEsol, and then, with r²SCAN+rVV10, the best at each charge that the defect held. A relaxation stops, often at its first step in the second functional, once it is predicted to gain under 4 meV more in the first or 8 meV in the second, and that gain is counted. One that runs out of steps may have up to 50 meV left. The size correction (after Kumagai and Oba) uses a static permittivity of 9.2 to 14.8 by axis.", "Only the nearest neighbours are listed, so longer bonds may be left out.", "The remaining notes are on the crystal's structure and ground state.", "The gap in r²SCAN+rVV10 is typically 20 to 30% too narrow, by our tests."], "caution": "Some of these results are doubtful; see the notes after them.", "structure": {"cell": {"a": 12.017, "b": 8.018, "c": 4.726}, "sites": [["H", "4a", 0.2224, 0.1145, 0], ["H", "4a", 0.2495, 0.385, 0.1966], ["Te", "4a", 0.0603, 0.6404, 0.0437], ["Te", "4a", 0.1104, 0.0343, 0.4099], ["O", "4a", 0.0152, 0.9073, 0.6687], ["O", "4a", 0.0492, 0.546, 0.4057], ["O", "4a", 0.0762, 0.2349, 0.6123], ["O", "4a", 0.1484, 0.838, 0.2204], ["O", "4a", 0.209, 0.1693, 0.1837], ["O", "4a", 0.2323, 0.0048, 0.6764]], "relaxed_in": "r²SCAN+rVV10", "starting_structure": "a calculated one from the Materials Project"}, "values": {"stable_charges": null, "transition_levels": null, "formation_energy_with_fermi_level_at_valence_band_top_eV": null, "formation_energy_with_fermi_level_in_mid_gap_eV": null}, "ground_state": {"method": "r²SCAN+rVV10", "program": "our DFT code", "energy_above_hull_meV_per_atom": 0, "magnetic_order": "none"}, "notes_on_the_results": {"notes": ["The band edges are HSE06's, by our DFT code, 4.0 eV apart. Aligned by the mean electrostatic potential, HSE06's valence-band top lies 0.57 eV below r²SCAN+rVV10's, and its conduction-band bottom 0.36 eV above r²SCAN+rVV10's, whose gap is 3.03 eV with the supercell's settings. These values leave out spin–orbit coupling, which hardly changes the ground state's gap. Unless it is said below, a deep level stays put while those edges move, so its depth changes by that edge's shift.", "The defect's levels aren't settled, since at a charge of −4 a run didn't finish or didn't settle, and at a charge of +3 and −2 the whole cell rearranged. Started from the same rearrangement, the perfect supercell gains nothing that matters in PBEsol, so the rearrangement is the defect's own, and reaches too far for this cell.", "The study goes on without counting those runs of the defect, so none of the numbers below is settled. As the Fermi level rises through the gap, the defect's charge goes from +2 to 0, then −1, then −4. (+2/0) lies 0.66 eV above the valence-band top and 3.30 eV below the conduction-band bottom. It takes more than one electron at once (negative U), and there the charge +1 lies 0.25 eV higher. (0/−1) lies 1.70 eV above the valence-band top and 2.26 eV below the conduction-band bottom. (−1/−4) lies 1.93 eV above the valence-band top and 2.03 eV below the conduction-band bottom. It takes more than one electron at once (negative U), and there the charge −2 lies 0.24 eV higher and −3 lies 0.01 eV higher.", "At a charge of 0, one H atom nearby moves 2.1 Å away from the site, and then has 1 O at 1.01 Å, and one O and one Te have formed a bond of 1.89 Å. At a charge of −1, with one unpaired electron and 63% of the atoms' spin on one O, one H atom nearby moves 2.1 Å, and then has 1 O at 0.99 Å, and 4 atoms have between them formed 1 H–O bond of 0.99 Å and 1 O–O bond of 1.34 Å. At a charge of +2, one H atom nearby moves 2.0 Å, and then has 1 O at 1.02 Å, and 5 atoms have between them formed 2 O–O bonds of 1.39 to 1.46 Å and 1 O–Te bond of 1.89 Å. At a charge of −4, one H atom nearby moves 1.7 Å towards the site, and then has 1 O at 0.99 Å, and 4 atoms have between them formed 2 H–O bonds of 0.99 Å.", "Formation energy, not settled: 6.63 eV with the Fermi level in mid-gap (5.73 eV at the valence-band top and −1.30 eV at the conduction-band bottom), with a chemical potential, counted from the element at 0 K, of −1.46 eV for Te, in equilibrium with solid H₂O from the Materials Project and solid TeO₂ from the Materials Project. By these energies the crystal can't form from H₂ and O₂ at 1000 K and 1 bar (−0.71 eV for H and −1.10 eV for O), so the growth that needs the least of those gases is taken, whether or not it is the best. Where the energy is below zero, the defect would form until it had moved the Fermi level.", "At a charge of −3 the defect can capture an electron from the conduction-band bottom, which frees 2.04 eV. Its luminescence isn't settled, since its levels aren't, so these numbers are only for information. The atoms then move, by 4.2 amu^½ Å in mass-weighted distance, and give 1.17 eV to phonons, so the emission peaks at 0.87 eV. Of that relaxation, 0.37 eV is the correction for the cell's size, mostly for the ions' polarisation beyond it. The motion and its forces are only those within the cell. By the forces that set off that motion, the phonons' mean energy is 80 meV, and so the Huang–Rhys factor is 15. That makes the band 0.72 eV wide at half its height in the cold, and 0.75 eV at 300 K. The two states' parabolas cross 0.16 eV up, which is the classical barrier to capture without light. Any error in HSE06's gap passes into these energies. This capture is at the level (−3/−4), 1.92 eV above the valence-band top and 2.04 eV below the conduction-band bottom. That isn't among the levels above, since the state at a charge of −3 misses being stable by 0.01 eV where it comes nearest. In that state, with one unpaired electron and 84% of the atoms' spin on one Te and four O, one H atom nearby moves 1.7 Å towards the site, and then has 1 O at 0.99 Å, while 2 other H atoms move 0.9 to 1.2 Å, and 5 atoms have between them formed 2 H–O bonds of 0.99 to 1.04 Å and 1 O–Te bond of 2.34 Å.", "At a charge of +4, +3, +2, −2 and −4 at least one starting structure didn't settle, or rearranged the whole cell, and is left out. It didn't settle on every site, so a lower one may have been missed.", "These further numbers aren't settled. States at a charge of +3 and −2 aren't counted, since the whole cell rearranged. If they are counted, then by r²SCAN+rVV10's own states, at +4, +3, +2, +1, 0, −1, −2, −3 and −4, (+3/+2) lies 0.52 eV above the valence-band top, (0/−2) lies 1.68 eV above the valence-band top and (−2/−4) lies 1.90 eV below the conduction-band bottom. The formation energy in mid-gap is then 6.46 eV, under the conditions of growth that favour the defect most.", "The remaining notes are on the crystal's structure and ground state.", "Only estimates put some other structures of this formula higher, so one may still be lower. They rest partly on a stored DFT result in our DFT code's r²SCAN+D4, shifted by a fit to the scale of our DFT code's r²SCAN+rVV10, and partly on a structure that a learned potential relaxed, and DFT didn't."]}, "run_times": {"this_property": ["Our DFT code, r²SCAN single point (40 atoms, 24 k-points): 26 s on 4 vCPUs (AMD EPYC).", "Our DFT code, r²SCAN single point (40 atoms, 96 k-points): 20 s on 16 vCPUs (AMD EPYC).", "Our DFT code, r²SCAN single point with band energies, 4 runs (40 atoms): from 10 s (24 k-points, bands at 7 k-points) to 26 s (24 k-points, bands at 44 k-points) on 16 vCPUs, summing to 62 s.", "Our DFT code, HSE06 single point with band energies (40 atoms, 18 k-points, bands at 2 k-points): 4.5 min on 16 vCPUs (Intel Xeon).", "Our DFT code, r²SCAN DFPT Γ-point phonons, permittivity and Born charges with their ground state (40 atoms, 24 k-points, further k-points of its own for the field's response): 4.7 min on 16 vCPUs (Intel Xeon).", "pydefect, finite-size charge corrections, 39 runs: 2 to 4 s each on 4 vCPUs (AMD EPYC), summing to 97 s.", "Its runs, timed or not, include those on the perfect crystal, and any on an element, but not those behind its hull of competing phases."]}}